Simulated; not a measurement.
{"formula": "Ba8FeNb6O24", "space_group": "C2/m", "property": "refractive index and optical absorption", "method": {"name": "r²SCAN+U by independent particles, moved to HSE06's gap, without excitons, local fields, phonons or spin–orbit coupling", "program": "dft", "known_error": "We have no test on magnets, and in our tests on 54 other crystals with direct gaps over 1.2 eV, it missed the refractive index measured below the gap by 3% on average."}, "notes": ["In a magnet one shift for all transitions is crude, and those within an ion's own shell, which colour many such crystals, are missing.", "The onsets share the error of HSE06's gap. In our tests on 44 magnetic insulators of 3d metals, HSE06 missed the measured gap, mostly an edge of absorption, by 0.7 eV on average, and was usually too wide.", "The remaining notes are on the crystal's structure and ground state.", "In our tests on oxides, the gap in r²SCAN with a U missed measured ones by 0.5 eV on average, and was about as often too wide as too narrow.", "r²SCAN+U can choose the wrong magnetic order, or give one to a crystal that really has none.", "With a U, an order of the d orbitals can distort a crystal far more than it really does."], "values": {"refractive_index_at_long_wavelengths": 2.2, "electronic_permittivity": 4.83, "refractive_index_at_589_nm": 2.31, "refractive_index_at_589_nm_by_polarisation": {"at 14° from c": 2.27, "at 11° from b": 2.32, "at 18° from a": 2.34}, "birefringence_at_long_wavelengths": 0.072, "birefringence_at_589_nm": 0.074, "abbe_number": null, "onset_of_direct_absorption_at_1_per_μm_eV": 2.28, "onset_above_band_gap_eV": 0.32, "onset_of_direct_absorption_at_10_per_μm_eV": 4.4, "direct_absorption_at_589_nm_per_μm": 0, "efficiency_of_an_ideal_solar_cell_0.5_μm_thick_by_direct_absorption_percent": 12.3}, "structure": {"cell": {"a": 10.062, "b": 5.812, "c": 18.932, "beta": 90.28}, "sites": [["Ba", "4i", 0.0029, 0, 0.8138], ["Ba", "4i", 0.3301, 0, 0.0619], ["Ba", "4i", 0.3329, 0, 0.456], ["Ba", "4i", 0.3351, 0, 0.6821], ["Fe", "2a", 0, 0, 0], ["Nb", "4i", 0.001, 0, 0.6145], ["Nb", "4i", 0.3311, 0, 0.2539], ["Nb", "4i", 0.3362, 0, 0.878], ["O", "4i", 0.1643, 0, 0.5707], ["O", "4i", 0.1669, 0, 0.3075], ["O", "4i", 0.1771, 0, 0.9333], ["O", "4i", 0.4943, 0, 0.1874], ["O", "8j", 0.0809, 0.2453, 0.4294], ["O", "8j", 0.0828, 0.2601, 0.066], ["O", "8j", 0.0869, 0.2539, 0.6925], ["O", "8j", 0.2467, 0.2482, 0.1875]], "relaxed_in": "r²SCAN+U (U = 2.5 eV on Fe)", "starting_structure": "a calculated one from the Open Quantum Materials Database"}, "ground_state": {"method": "r²SCAN+U", "program": "dft", "energy_above_hull_meV_per_atom": 0, "magnetic_order": "antiferromagnetic"}, "notes_on_the_results": {"notes": ["Every transition is moved up by 0.44 eV, which makes the least direct gap 2.13 eV, as in HSE06. The band gap in HSE06 is 1.97 eV, and without phonons nothing is absorbed between the two.", "The transition across r²SCAN+U's least direct gap is forbidden or nearly so: its Kane energy 2|p|²/m is under 0.01 eV. The first transition at that point whose mean Kane energy is 1 eV or more lies 2.50 eV higher.", "Some polarisation reaches 1 per μm at 2.25 eV, and at 2.39 eV all of them do, a spread of 0.15 eV. The first polarisation lies at 15° from a and the last at 19° from a, 34° apart.", "Up to 9 eV, the mean ε₂, smoothed by 0.1 eV, has peaks of 0.45 at 2.5 eV and 7.6 at 6.1 eV.", "The mean index rises by 0.0142 from 656 to 486 nm, for an Abbe number of 92.6, which doesn't count, since the crystal absorbs at or near those wavelengths.", "Sunlight (AM1.5G) offers 15.3 mA/cm² above the band gap of 1.97 eV, of which a film 500 nm thick on a mirror, with no reflection at its front, absorbs 8.1 by direct transitions. With only the radiative loss of a perfect absorber with that gap, a film's efficiency would be 12.3%.", "The remaining notes are on the crystal's structure and ground state.", "The crystal's structure is within 0.1 Å of space group P-3m1.", "The crystal's relaxation began in space group P-3m1 with 39 atoms in the primitive cell, and didn't keep that symmetry."]}, "run_times": {"this_property": ["HSE06 single point with band energies, 2 runs (78 atoms, 6 k-points, bands at 2 k-points, spin-polarised): 3.0 to 4.2 min each on 32 vCPUs (AMD EPYC).", "PBEsol+U single point, 2 runs (78 atoms, 4 k-points, spin-polarised): 20 to 30 s each on 16 vCPUs (AMD EPYC).", "PBEsol+U search for the lowest filling of the orbitals (78 atoms, 4 k-points, spin-polarised, light settings): 1.7 min on 16 vCPUs (AMD EPYC).", "r²SCAN+U single point with independent-particle optics (78 atoms, 48 k-points, 24-point k-mesh for the optics, 702 bands, k·p interpolation between the k-points, spin-polarised): 9.6 min on 16 vCPUs (AMD EPYC).", "r²SCAN+U single point with independent-particle optics (78 atoms, 48 k-points, 1 k-point for the optics, 260 empty bands, spin-polarised): 17 min on 32 vCPUs (AMD EPYC).", "Together these used 16 vCPU-hours."]}}